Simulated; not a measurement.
{"formula": "Fe3At8", "space_group": "C2/m", "property": "magnetic ordering temperature, exchange couplings and magnons", "method": {"name": "r²SCAN linear response, with a classical Monte Carlo", "program": "The DFT code and UppASD 6.0.2"}, "notes": ["The spins are turned slightly, with all the electrons free to relax, and the energy is mapped on E = −Σ J e·e over pairs of unit vectors, so a positive J favours parallel spins.", "The magnons are from linear spin-wave theory without anisotropy.", "The Curie–Weiss temperature is much rougher than an ordering temperature, and can have the wrong sign where couplings compete.", "A coupling's neighbours are the number of such pairs that an atom of its first site has, on average.", "An element's sites are numbered as they come in the structure.", "The values leave out spin–orbit coupling.", "The remaining notes are on the crystal's structure and ground state.", "Nearly all the compounds of At from which the hull is built are copies of like elements' compounds, so a missing competing phase is likelier than usual.", "The ground state's band edges weren't searched for again with spin–orbit coupling, so its gap with that may be too wide. The ground state's two gaps alone don't show whether spin–orbit coupling has inverted the bands.", "Without a U, the gap in r²SCAN+rVV10 of a compound with moments on an open d shell can be several times too narrow.", "With spin–orbit coupling a gap in r²SCAN+rVV10 is usually too narrow, unless the bands are inverted, so it needn't be nearer the real one than the gap without.", "r²SCAN+rVV10 can choose the wrong magnetic order, or give one to a crystal that really has none."], "structure": {"cell": {"a": 14.423, "b": 8.74, "c": 6.86, "beta": 90.92}, "sites": [["Fe", "2a", 0, 0, 0], ["Fe", "4i", 0.1679, 0, 0.6257], ["At", "4i", 0.1697, 0, 0.2389], ["At", "4i", 0.3408, 0, 0.7333], ["At", "8j", 0.0797, 0.2418, 0.7647]], "relaxed_in": "r²SCAN+rVV10", "starting_structure": "a guess, made by putting other elements into another crystal's structure, with its cell estimated from like compounds, by learned potentials and a fit to DFT's volumes"}, "values": {"neel_temperature_K": 185, "mean_field_temperature_K": 315, "curie_weiss_temperature_K": -162, "model_keeps_the_order": true, "magnon_bandwidth_meV": 55, "fastest_magnon_speed_km_per_s": 20, "slowest_magnon_speed_km_per_s": 7.4, "mean_spins_with_what_they_induce_μB": {"Fe1": 4.11, "Fe2": 4.71}, "chief_couplings": [{"pair": "Fe1–Fe2", "distance_Å": 3.56, "neighbours": 2, "spins": "parallel", "J_meV": 23.1}, {"pair": "Fe1–Fe2", "distance_Å": 4.89, "neighbours": 2, "spins": "opposed", "J_meV": -22.3}, {"pair": "Fe1–Fe2", "distance_Å": 7.82, "neighbours": 4, "spins": "parallel", "J_meV": -1.9}, {"pair": "Fe2–Fe2", "distance_Å": 5.12, "neighbours": 1, "spins": "opposed", "J_meV": -2.7}, {"pair": "Fe2–Fe2", "distance_Å": 5.27, "neighbours": 2, "spins": "parallel", "J_meV": -3.2}, {"pair": "Fe2–Fe2", "distance_Å": 7.12, "neighbours": 2, "spins": "opposed", "J_meV": -9.2}, {"pair": "Fe2–Fe2", "distance_Å": 7.12, "neighbours": 1, "spins": "parallel", "J_meV": 2.5}, {"pair": "Fe2–Fe2", "distance_Å": 8.43, "neighbours": 4, "spins": "opposed", "J_meV": -5.4}]}, "ground_state": {"method": "r²SCAN+rVV10", "program": "dft", "energy_above_hull_meV_per_atom": 12, "magnetic_order": "antiferromagnetic"}, "notes_on_the_results": {"notes": ["In this calculation it is an insulator. The moments on At1 (0.13 μB), At2 (0.30 μB) and At3 (0.28 μB) count as induced, and not as spins. Induced moments are by Hirshfeld's partitioning.", "All of one atom's couplings add up to: Fe1 +91.4, Fe2 +76.0 meV. In such a sum each counts as positive where it favours this order. The model fades them out between 7 and 14 Å, and each sum is of the faded ones, though the chief couplings are given whole. In the model, parallel spins lie 61 meV per spin above this order, with the structure held.", "In the model this order is stable against every small turn, so no spiral, canting or other order lies lower.", "The response is on a k-mesh of 36 points, with a smearing of 0.05 eV.", "With the same couplings, quantum spins that all had one S would have mean-field and Curie–Weiss temperatures (S + 1)/S times as large as these classical ones. But the model's moments differ in size, and if the real spins do too, no such factor holds.", "For Cr, Mn, Fe and Ni, r²SCAN's couplings are usually too strong (judging by Alaei et al., arXiv:2504.15764). Classical spins order too low, which partly hides that in the temperature.", "The remaining notes are on the crystal's structure and ground state.", "r²SCAN puts the magnetic metals Cr, Fe and Co too low in energy beside many of their compounds, so one that has been made can seem unstable, most of all where that element is among its competing phases. Spin–orbit coupling, left out unless a result names it, is strong in At. In our r²SCAN tests it raised four astatides' formation energies by 0.2 eV per At atom, lowered KAtF₄'s by as much, and narrowed the astatides' gaps by up to 0.9 eV."]}, "run_times": {"this_property": ["r²SCAN single point (22 atoms, 18 k-points, spin-polarised, light settings): 80 s on 16 vCPUs (Intel Xeon).", "r²SCAN single point with exchange couplings (22 atoms, 36 k-points, spin-polarised): 3.8 min on 16 vCPUs (Intel Xeon).", "UppASD, classical Heisenberg Monte Carlo temperature scan with the model's ground state and spin waves (6 spins and 224 couplings per cell, supercells of some thousands of spins): 79 s on 2 vCPUs (AMD EPYC).", "Together these used 84 vCPU-minutes."]}}